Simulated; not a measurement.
{"series": "Si2H6* → SiH3SiH2* + H* on Ir(111)", "what_changes": "the layer that covers the face", "about": "These values are gathered from the members' own records, and the series may have further members that aren't given here. A pair of members is compared in the methods that have both. The methods disagree on it if two put it in opposite orders, each by more than any stated margin, and it's otherwise too close to tell if one is within that margin. Signs are counted likewise. A percentage is null where the mean size is within the margin. Agreement between methods doesn't show that they're right.", "quantities": [{"quantity": "the top above the free molecule, in eV", "methods_and_checks": ["Plane-wave PAW DFT. rev-vdW-DF2 made the structures and vibrations, from starts that learned potentials proposed, and r²SCAN+rVV10, optB88-vdW and RPBE are single points on those structures. optB88-vdW is close kin to rev-vdW-DF2, so their agreement shows little. RPBE has no dispersion, so it binds large fragments too weakly, to the slab and to each other. A star marks what is adsorbed. Energies are electronic, with no zero-point energy unless they say so. PET-MAD ran with D3 dispersion. A covered cell keeps its whole layer, and no barrier to getting through that is counted. Against 15 barriers of small molecules on Ru, Rh, Ir and NiAl, derived from measurements (three are those of functionals that match molecular beams, one of them RPBE), the mean absolute error was 0.41 eV (46% of the mean size) in rev-vdW-DF2, 0.50 (55%) in r²SCAN+rVV10, 0.35 (39%) in optB88-vdW and 0.16 (18%) in RPBE. On average rev-vdW-DF2 put the 7 from the gas 0.56 eV (77%) too low, the 5 splittings on the surface 0.29 eV (31%) too low and the 3 recombinations 0.28 eV (22%) too high. In rev-vdW-DF2, 29 differences between them of over 0.2 eV (0.87 on average) were 58% off, and 86% had the right sign. So rev-vdW-DF2 missed our pass mark (0.2 eV and 25%, with differences under 50% off and 85% right in sign). RPBE met it. Trends between faces are barely tested. No measured case had a halogen, a precursor or a large ligand, or was on Mo or a silicide. That check is of clean faces. Among spectators only two values were checked, water's binding among O on Ru and CO's barrier to burning among O on Rh (with 0.44 of a layer, against the measured 0.5), and the mean absolute error was 0.18 eV (20% of the mean size) in rev-vdW-DF2, 0.33 (37%) in r²SCAN+rVV10, 0.18 (21%) in optB88-vdW and 0.27 (30%) in RPBE. These are too few for a pass."], "members": [{"member": "Me-amd*, 4 in the cell, or 2.5 a nm² (Me-amd is N,N'-dimethylacetamidinate, C4H9N2)", "note": "The saddle's mode hardly changes the reacting Si–H distance, so it's mainly another motion, such as a turn, a slide or an approach to the slab. Its own record lists doubts.", "rev-vdW-DF2": -0.17, "r²SCAN+rVV10": -0.3, "optB88-vdW": -0.26, "RPBE": 1.04}, {"member": "acac*, 5 in the cell, or 3.1 a nm² (acac is acetylacetonate, C5H7O2)", "note": "The saddle's mode hardly changes the reacting Si–H distance, so it's mainly another motion, such as a turn, a slide or an approach to the slab. Its own record lists doubts. ", "rev-vdW-DF2": 0.28, "r²SCAN+rVV10": 0.09, "optB88-vdW": 0.24, "RPBE": 1.8}, {"member": "Cl*, 8 in the cell, or 7.8 a nm²", "note": "On the lowest proposed path DFT found no saddle, and its start relaxed straight to the products. Its own record lists doubts.", "r²SCAN+rVV10": -2.26, "optB88-vdW": -1.7, "RPBE": -0.52}, {"member": "F*, 8 in the cell, or 7.8 a nm²", "note": "In DFT a rough band between a minimum of the reactants and one of the products showed no saddle above both, so the top is the highest minimum on it.", "rev-vdW-DF2": -1.0, "r²SCAN+rVV10": -1.33, "optB88-vdW": -1.06, "RPBE": -0.07}, {"member": "Si*, 8 in the cell, or 7.8 a nm²", "rev-vdW-DF2": -0.05, "r²SCAN+rVV10": -0.17, "optB88-vdW": -0.05, "RPBE": 0.56}]}]}